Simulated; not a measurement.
{"formula": "KNaLaNbO5", "space_group": "P4/nmm", "property": "point defect", "of": {"defect": "W on Nb's site"}, "method": {"name": "r²SCAN supercell at one k-point, searched from several starting structures in PBEsol, relaxed in VASP, given its energies by single points in our DFT code, corrected for its size, and set against HSE06's band edges", "program": "VASP 6.6.1 for the supercells' structures, with our DFT code for their energies, our DFT code for the band edges and the permittivity, and pydefect 0.10.1 for the correction", "known_error": "Twenty donors' levels were 0.15 eV from measured ones on average, but the seven deeper than 0.1 eV were 0.4 off and the worst 1.4; formation energies were 0.5 eV off for Schottky and Frenkel pairs, nearly all in halides, and a like calculation of neutral oxygen vacancies was 0.8 eV off. All those tests but the oxygen vacancies' had VASP's energies for the supercells, and not our DFT code's. The cells weren't relaxed again in our DFT code, which would usually change the energies only slightly. A capture's relaxation and emission peak are more sensitive to that."}, "notes": ["Charges from +1 to −1 were calculated, in a supercell of 72 atoms whose images lie 11.6 Å apart. There, at one mean-value k-point, away from Γ, VASP relaxed twelve defect structures with PBEsol, and then, with r²SCAN, the best at each charge that the defect held. A relaxation stops, often at its first step in the second functional, once it is predicted to gain under 4 meV more in the first or 8 meV in the second, and that gain is counted. One that runs out of steps may have up to 50 meV left. The size correction (after Kumagai and Oba) uses a static permittivity of 13.7 to 13.9 by axis.", "Spin–orbit coupling is left out, though it is strong in the 5d shell of W, so any level or spin that involves that shell is less sure.", "The remaining notes are on the crystal's structure and ground state.", "In a wide-gap oxide of Ti, V, Nb, Ta, Mo or W, the gap in r²SCAN is typically 0 to 15% below the measured edge of absorption, by our tests."], "caution": "Some of these results are doubtful; see the notes after them.", "values": {"host_band_gap_eV": 5.07, "stable_charges": [1, 0, -1], "transition_levels": [{"charges": "+1/0", "above_valence_band_eV": 4.23, "below_conduction_band_eV": 0.84}, {"charges": "0/-1", "above_valence_band_eV": 4.96, "below_conduction_band_eV": 0.11}], "formation_energy_with_fermi_level_at_valence_band_top_eV": {"+1": -3.71, "0": 0.51, "-1": 5.47}, "formation_energy_with_fermi_level_in_mid_gap_eV": -1.18, "growth_for_these_energies": {"favours_the_defect": "most", "chemical_potentials_from_elements_at_0_K_eV": {"W": 0.0, "Nb": -2.48}, "in_equilibrium_with": ["elemental W", "solid La₂O₃ from the Materials Project", "solid K₂WO₄ from the Materials Project", "solid La₆WO₁₂ from the Materials Project", "solid Na₄WO₅ from the Materials Project"]}, "unpaired_electrons": {"+1": 0, "0": 1, "-1": null}, "capture_of_a_carrier": {"charge_before": 0, "captures": "hole", "zero_phonon_line_eV": 4.23, "relaxation_energy_eV": 1.11, "mean_phonon_energy_meV": 76, "huang_rhys_factor": 14.7, "classical_barrier_to_nonradiative_capture_eV": 2.18, "emission_peak_if_radiative_eV": 3.12, "emission_width_at_300_K_eV": 0.72}}, "structure": {"origin_choice": 2, "cell": {"a": 5.796, "c": 8.271}, "sites": [["K", "2a", 0.75, 0.25, 0], ["Na", "2c", 0.25, 0.25, 0.2413], ["La", "2b", 0.75, 0.25, 0.5], ["Nb", "2c", 0.25, 0.25, 0.747], ["O", "2c", 0.25, 0.25, 0.9686], ["O", "8j", 0.0216, 0.0216, 0.6762]], "relaxed_in": "r²SCAN", "starting_structure": "a measured one from the Crystallography Open Database"}, "ground_state": {"method": "r²SCAN", "program": "our DFT code", "energy_above_hull_meV_per_atom": 0, "magnetic_order": "none"}, "notes_on_the_results": {"notes": ["Aligned by the mean electrostatic potential, HSE06's valence-band top lies 0.71 eV below r²SCAN's, and its conduction-band bottom 0.31 eV above r²SCAN's, whose gap is 4.05 eV with the supercell's settings. Unless it is said below, a deep level stays put while those edges move, so its depth changes by that edge's shift.", "The formation energies and levels are from single points in our DFT code with r²SCAN, at the same k-point, on the structures that VASP relaxed: the perfect cell's and the defect's at charges of +1, 0 and −1. The elements' energies are our DFT code's too, as the chemical potentials are. The structures, the spins, the orbitals that decide which states count and the relaxation that follows a capture are VASP's. So are r²SCAN's own gap and band edges above, and the energy by which the perfect crystal traps a carrier, which therefore compares only roughly with the energies here.", "At a charge of +1, it has 5 O at 1.79 to 1.89 Å, where Nb had 5 O at 1.83 to 1.96 Å. At a charge of 0, with one unpaired electron and 80% of the atoms' spin on one W, it has 5 O at 1.79 to 1.97 Å, where Nb had 5 O at 1.83 to 1.96 Å. At a charge of −1, with two unpaired electrons and 69% of the atoms' spin on one W, it has 5 O at 1.85 to 2.02 Å, where Nb had 5 O at 1.83 to 1.96 Å.", "At a charge of 0 the defect can capture a hole from the valence-band top, which frees 4.23 eV. The atoms then move, by 1.9 amu^½ Å in mass-weighted distance, and give 1.11 eV to phonons, so the emission peaks at 3.12 eV. Of that relaxation, 0.42 eV is the correction for the cell's size, mostly for the ions' polarisation beyond it. The motion and its forces are only those within the cell. By the forces that set off that motion, the phonons' mean energy is 76 meV, and so the Huang–Rhys factor is 15. That makes the band 0.68 eV wide at half its height in the cold, and 0.72 eV at 300 K. The two states' parabolas cross 2.2 eV up, which is the classical barrier to capture without light. Any error in HSE06's gap passes into these energies. Stiff modes rule the phonons' mean energy, so the Huang–Rhys factor is a lower bound. This isn't the light of a transition within W's own d or f shells, which wasn't calculated. The hole is taken from its band's edge, though by this method it first traps itself in this crystal, by 0.96 eV, which would lower the zero-phonon line by as much. In our tests in GaN, this method's emission peaks were 0.15 to 0.9 eV too low.", "Where W has a partly filled d or f shell, its levels are less sure, since r²SCAN misplaces such a shell. The spin isn't settled, since with no unpaired electrons the charge of −1 lies only about 0.02 eV higher than with two. Much of the conduction-band bottom lies on La, whose 4f levels r²SCAN misplaces, so the defect's levels are less sure than usual.", "O₂ is taken as no richer than at 1000 K and 1 bar, and all else is at 0 K. With the Fermi level less than 3.71 eV above the valence-band top its energy is below zero, so it would form until it had pushed the Fermi level back.", "The level (0/−1) lies inside r²SCAN's own conduction band, and would leave the gap if it moved with that edge to HSE06's. The level (0/−1) lies so near the conduction-band bottom that the charge −1 may not be stable. By this method, the last electron at a charge of −1 is bound hardly more deeply, if at all, than one that traps itself in the perfect crystal, which gains 0.66 eV with its self-interaction avoided. So it may belong or pass to the host, and that charge may not be stable. Each charge's spin was chosen at a k-point that splits degenerate levels, and in PBEsol unless another came close there, so a higher one may be the true one. Only the nearest neighbours are listed, so longer bonds may be left out. In such a compound of Nb, HSE06's gap may be too wide as well as too narrow, and the levels' depths err with it. The edges' error also passes into the formation energies of charged states, and of those with a shallow or localised carrier."]}, "run_times": {"this_property": ["Our DFT code, r²SCAN single point, 5 runs: from 7 s (18 atoms, 36 k-points) to 65 s (72 atoms, 1 k-point, spin-polarised, charged cell) on 4 vCPUs (Intel Xeon), summing to 3.2 min.", "Our DFT code, HSE06 single point (18 atoms, 32 k-points): 42 s on 16 vCPUs (AMD EPYC).", "Our DFT code, r²SCAN single point with band energies (18 atoms, 64 k-points, bands at 4 k-points): 12 s on 4 vCPUs (AMD EPYC).", "Our DFT code, r²SCAN DFPT Γ-point phonons, permittivity and Born charges with their ground state (18 atoms, 36 k-points, further k-points of its own for the field's response): 37 s on 16 vCPUs (AMD EPYC).", "pydefect, finite-size charge corrections, 14 runs: 2 s each on 4 vCPUs (AMD EPYC), summing to 28 s.", "Its runs, timed or not, include those on the perfect crystal, and any on an element, but not those behind its hull of competing phases."]}}